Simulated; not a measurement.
{"formula": "Hf3Fe8Ge", "space_group": "R3m", "property": "magnetocrystalline anisotropy and orbital moments", "method": {"name": "r²SCAN with spin–orbit coupling, in the projected form, by second variation, summed by tetrahedra, without the spins' canting", "program": "dft", "known_error": "On 20 ferromagnetic metals in our tests, given their measured structures and orders, it had the measured easy direction for 16 and the anisotropy constant within a factor of two for 10, but another order can reverse its sign. r²SCAN has no unique form for spins that can tilt. On 60 random magnets with small cells, in the DFT code but with smearing, older PAW data and coarser k-meshes, the spin–orbit part in its multicollinear form, which we trust less, differed from the projected form's by a median of 21%, and had the other sign for 6."}, "notes": ["With so heavy an element, second variation can be a third off a self-consistent result.", "The anisotropy is for 0 K, and includes the dipolar energy. We haven't tested the orbital moments against measurements.", "An element's sites are numbered as they come in the structure.", "The remaining notes are on the crystal's structure and ground state.", "r²SCAN puts the magnetic metals Cr, Fe and Co too low in energy beside many of their compounds, so one that has been made can seem unstable, most of all where that element is among its competing phases.", "r²SCAN can give a metal moments that are too large, or that the real one lacks, and can choose the wrong order."], "structure": {"cell": {"a": 4.928, "c": 24.026}, "sites": [["Hf", "3a", 0, 0, 0], ["Hf", "3a", 0, 0, 0.1273], ["Hf", "3a", 0, 0, 0.5065], ["Fe", "3a", 0, 0, 0.3145], ["Fe", "3a", 0, 0, 0.8149], ["Fe", "9b", 0.1664, 0.8336, 0.398], ["Fe", "9b", 0.1675, 0.8325, 0.8983], ["Ge", "3a", 0, 0, 0.6306]], "relaxed_in": "r²SCAN", "starting_structure": "a calculated one from the Alexandria database"}, "values": {"anisotropy_constant_MJ_per_m3": -0.35, "anisotropy_energy_meV_per_magnetic_atom": -0.046, "easy_plane_at_right_angles_to": "c", "direction_is_clear_of_the_k_point_error": true, "field_that_turns_it_out_of_the_plane_T": 0.79, "spin_magnetisation_T": 1.1, "orbital_moments_μB": {"spins along c": {"Hf1": -0.044, "Hf2": -0.037, "Hf3": -0.047, "Fe1": 0.064, "Fe2": 0.061, "Fe3": 0.049, "Fe4": 0.048}, "spins along a": {"Hf1": -0.054, "Hf2": -0.043, "Hf3": -0.041, "Fe1": 0.051, "Fe2": 0.041, "Fe3": 0.052, "Fe4": 0.053}}}, "ground_state": {"method": "r²SCAN", "program": "dft", "energy_above_hull_meV_per_atom": 91, "magnetic_order": "ferrimagnetic"}, "notes_on_the_results": {"notes": ["Spin–orbit coupling is added to the collinear state by second variation. In r²SCAN the spin moments within atomic spheres are Hf1 −0.55, Hf2 −0.56, Hf3 −0.52, Fe1 2.47, Fe2 2.44, Fe3 2.45, Fe4 2.48 μB. The magnetic atoms are taken to be those of Fe1, Fe2, Fe3 and Fe4.", "The spins lie in the plane at right angles to c. Along c they cost 0.046 meV per magnetic atom more, so K = −0.348 MJ/m³, to within about 0.036 from the k-points and how they are summed.", "In meV per magnetic atom, the energy along a less that along c is made of −0.0363 from spin–orbit coupling in second variation with smearing, −0.0094 from removing the smearing and −0.0001 from the dipolar fields between the atoms (without a sample's shape). Half the change in each element's spin–orbit energy is Hf −0.0391, Fe +0.0161, Ge −0.0090. That splits what two elements cause together equally between them, and would add up to the first part if second order were exact.", "Orbital moments are means over a site's atoms, projected on orthogonalised (Löwdin) atomic orbitals, in second variation, and positive where parallel to the atom's spin.", "As a magnet it has no easy axis, and so no magnetic hardness.", "The dipolar part is summed over the spin density of the run without spin–orbit coupling. It leaves out each atom's field on itself, taking an atom to be all the points that lie nearest to it.", "In its projected form, r²SCAN sees the spin density only along the direction that is being tested, so a tilt of the spins away from that direction has no exchange field. Symmetry lets the spins cant when they lie along some of these directions. The projected form leaves out the energy of that canting, which can exceed the whole anisotropy, and reverse its sign.", "The finest k-mesh has 6,912 points. The directions' energies are summed on it by tetrahedra, which have no smearing but converge more slowly with the k-mesh. The density, the spin and orbital moments and the elements' shares have a Gaussian smearing of 0.1 eV. The PAW data and the cutoff, of 561 eV, are the defaults of the DFT code."]}, "run_times": {"this_property": ["r²SCAN single point (12 atoms, 256 k-points, spin-polarised): 81 s on 8 vCPUs (Intel Xeon).", "NumPy and SciPy, dipolar sum over the spin density: 12 s on 8 vCPUs (Intel Xeon).", "r²SCAN single point with force-theorem magnetic anisotropy, continued from the converged state, 2 runs (12 atoms, 256 k-points, spin-polarised): 14 min (2,048-point k-mesh for the non-self-consistent bands) and 29 min (6,912-point k-mesh for the non-self-consistent bands) on 8 vCPUs (Intel Xeon).", "Together these used 5.9 vCPU-hours."]}}